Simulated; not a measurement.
{"series": "Responses to fields and strains: Hf0.5Zr0.5O2 with 2n La on cation sites, n Ge on cation sites and n anion vacancies, in a cell of 32 formula units, stress-free", "what_changes": "the number n", "about": "These values are gathered from the members' own records, and the series may have further members that aren't given here. A pair of members is compared in the methods that have both. The methods disagree on it if two put it in opposite orders, each by more than any stated margin, and it's otherwise too close to tell if one is within that margin. Signs are counted likewise. A percentage is null where the mean size is within the margin. Agreement between methods doesn't show that they're right.", "quantities": [{"quantity": "the polar phase's mean static permittivity", "methods_and_checks": ["DFT, for one domain at 0 K, from structures that the learned potential PET-MAD proposed. Each functional has its own relaxations. Against measurements, the static permittivity of stress-free cells in r²SCAN+rVV10 had errors of −31 to +145% (8 values) in HfO2 and its alloys and −11 to +27% (6 values) in ZrO2 and its alloys."], "members": [{"member": "n = 0 (Hf16Zr16O64)", "r²SCAN+rVV10": 22.9, "r²SCAN": 23.6, "PBEsol": 24.2, "LDA": 22.7, "HSE06": 22.7}, {"member": "n = 1 (Zr15Hf14La2GeO63)", "r²SCAN+rVV10": 24.0, "r²SCAN": 24.9, "PBEsol": 25.5, "LDA": 24.2, "HSE06": 24.1}, {"member": "n = 2 (Hf13Zr13La4Ge2O62)", "note": "In LDA and HSE06 the polar cell lies 25% of the way from the pure phase to the tetragonal phase, so its piezoelectric constants can be far from an undistorted one's.", "r²SCAN+rVV10": 24.9, "r²SCAN": 25.5, "PBEsol": 25.5, "LDA": 24.7, "HSE06": 24.4}], "agreement": {"margin": 0.2, "all methods": {"on_each_member's_sign": {"agree": 3, "disagree": 0}, "on_each_pair's_order": {"agree": 2, "disagree": 0, "too_close_to_tell": 1}}, "r²SCAN against r²SCAN+rVV10": {"on_each_member's_sign": {"agree": 3, "disagree": 0}, "on_each_pair's_order": {"agree": 3, "disagree": 0}, "mean_difference": 0.733, "mean_absolute_difference_as_percent_of_the_mean_size": 3.1, "mean_absolute_difference_in_changes_between_members_as_percent_of_their_mean_size": 15.0}, "PBEsol against r²SCAN+rVV10": {"on_each_member's_sign": {"agree": 3, "disagree": 0}, "on_each_pair's_order": {"agree": 2, "disagree": 0, "too_close_to_tell": 1}, "mean_difference": 1.13, "mean_absolute_difference_as_percent_of_the_mean_size": 4.7, "mean_absolute_difference_in_changes_between_members_as_percent_of_their_mean_size": 45.0}, "LDA against r²SCAN+rVV10": {"on_each_member's_sign": {"agree": 3, "disagree": 0}, "on_each_pair's_order": {"agree": 3, "disagree": 0}, "mean_difference": -0.0667, "mean_absolute_difference_as_percent_of_the_mean_size": 0.8, "mean_absolute_difference_in_changes_between_members_as_percent_of_their_mean_size": 20.0}, "HSE06 against r²SCAN+rVV10": {"on_each_member's_sign": {"agree": 3, "disagree": 0}, "on_each_pair's_order": {"agree": 3, "disagree": 0}, "mean_difference": -0.2, "mean_absolute_difference_as_percent_of_the_mean_size": 1.1, "mean_absolute_difference_in_changes_between_members_as_percent_of_their_mean_size": 30.0}}}, {"quantity": "the polar phase's e33, in C/m²", "methods_and_checks": ["DFT, for one domain at 0 K, from structures that the learned potential PET-MAD proposed. Each functional has its own relaxations. Signs are for an axis along the polarisation, as counted from the fluorite structure. This quantity wasn't checked against measurements in HfO2 or ZrO2."], "members": [{"member": "n = 0 (Hf16Zr16O64)", "r²SCAN+rVV10": -1.52, "r²SCAN": -1.37, "PBEsol": -1.44, "LDA": -1.61, "HSE06": -1.35}, {"member": "n = 1 (Zr15Hf14La2GeO63)", "r²SCAN+rVV10": -1.24, "r²SCAN": -1.13, "PBEsol": -1.16, "LDA": -1.33, "HSE06": -1.13}, {"member": "n = 2 (Hf13Zr13La4Ge2O62)", "note": "In LDA and HSE06 the polar cell lies 25% of the way from the pure phase to the tetragonal phase, so its piezoelectric constants can be far from an undistorted one's.", "PBEsol": -0.42, "LDA": -0.38, "HSE06": -0.5}]}, {"quantity": "the polar phase's d33 with its plane clamped, in pm/V", "methods_and_checks": ["DFT, for one domain at 0 K, from structures that the learned potential PET-MAD proposed. Each functional has its own relaxations. Signs are for an axis along the polarisation, as counted from the fluorite structure. This quantity wasn't checked against measurements in HfO2 or ZrO2."], "members": [{"member": "n = 0 (Hf16Zr16O64)", "r²SCAN+rVV10": -3.88, "r²SCAN": -3.48, "PBEsol": -3.82, "LDA": -4.16, "HSE06": -3.32}, {"member": "n = 1 (Zr15Hf14La2GeO63)", "r²SCAN+rVV10": -3.45, "r²SCAN": -3.14, "PBEsol": -3.32, "LDA": -3.65, "HSE06": -3.05}, {"member": "n = 2 (Hf13Zr13La4Ge2O62)", "note": "In LDA and HSE06 the polar cell lies 25% of the way from the pure phase to the tetragonal phase, so its piezoelectric constants can be far from an undistorted one's.", "r²SCAN": -1.69, "PBEsol": -1.35, "LDA": -1.01, "HSE06": -1.73}]}, {"quantity": "the tetragonal phase's mean static permittivity", "methods_and_checks": ["DFT, for one domain at 0 K, from structures that the learned potential PET-MAD proposed. Each functional has its own relaxations. Against measurements, the static permittivity of stress-free cells in r²SCAN+rVV10 had errors of −31 to +145% (8 values) in HfO2 and its alloys and −11 to +27% (6 values) in ZrO2 and its alloys."], "members": [{"member": "n = 0 (Hf16Zr16O64)", "r²SCAN+rVV10": 60.2, "r²SCAN": 77.3, "PBEsol": 63.4, "LDA": 46.2, "HSE06": 62.9}, {"member": "n = 1 (Zr15Hf14La2GeO63)", "r²SCAN+rVV10": 39.8, "r²SCAN": 46.0, "PBEsol": 40.7, "LDA": 35.1, "HSE06": 41.5}, {"member": "n = 2 (Hf13Zr13La4Ge2O62)", "note": "In every method the tetragonal cell has distorted with the cell's own period, and only 21 to 62% of the Hf and Zr that could have eight bonds keep them. That can halve its permittivity. The tetragonal phase's ions don't respond linearly to fields of ±1 MV/cm in r²SCAN+rVV10, so its linear values may hold only for much smaller ones. The tetragonal phase's atoms moved further after its cell was relaxed, which leaves a stress of 0.4 GPa in r²SCAN+rVV10.", "r²SCAN+rVV10": 27.3, "PBEsol": 37.5, "LDA": 38.6, "HSE06": 24.9}], "agreement": {"margin": 0.5, "all methods": {"on_each_member's_sign": {"agree": 3, "disagree": 0}, "on_each_pair's_order": {"agree": 2, "disagree": 1}}, "PBEsol against r²SCAN+rVV10": {"on_each_member's_sign": {"agree": 3, "disagree": 0}, "on_each_pair's_order": {"agree": 3, "disagree": 0}, "mean_difference": 4.77, "mean_absolute_difference_as_percent_of_the_mean_size": 11.2, "mean_absolute_difference_in_changes_between_members_as_percent_of_their_mean_size": 28.3}, "LDA against r²SCAN+rVV10": {"on_each_member's_sign": {"agree": 3, "disagree": 0}, "on_each_pair's_order": {"agree": 2, "disagree": 1}, "mean_difference": -2.47, "mean_absolute_difference_as_percent_of_the_mean_size": 23.6, "mean_absolute_difference_in_changes_between_members_as_percent_of_their_mean_size": 76.9}, "HSE06 against r²SCAN+rVV10": {"on_each_member's_sign": {"agree": 3, "disagree": 0}, "on_each_pair's_order": {"agree": 3, "disagree": 0}, "mean_difference": 0.667, "mean_absolute_difference_as_percent_of_the_mean_size": 5.3, "mean_absolute_difference_in_changes_between_members_as_percent_of_their_mean_size": 15.5}, "r²SCAN against r²SCAN+rVV10": {"on_each_member's_sign": {"agree": 2, "disagree": 0}, "on_each_pair's_order": {"agree": 1, "disagree": 0}, "mean_difference": 11.6, "mean_absolute_difference_as_percent_of_the_mean_size": 23.3, "mean_absolute_difference_in_changes_between_members_as_percent_of_their_mean_size": 53.4}}}, {"quantity": "the monoclinic phase's mean static permittivity", "methods_and_checks": ["DFT, for one domain at 0 K, from structures that the learned potential PET-MAD proposed. Each functional has its own relaxations. Against measurements, the static permittivity of stress-free cells in r²SCAN+rVV10 had errors of −31 to +145% (8 values) in HfO2 and its alloys and −11 to +27% (6 values) in ZrO2 and its alloys."], "members": [{"member": "n = 0 (Hf16Zr16O64)", "r²SCAN+rVV10": 18.5, "r²SCAN": 18.8, "PBEsol": 19.4, "LDA": 18.5, "HSE06": 18.1}, {"member": "n = 1 (Zr15Hf14La2GeO63)", "r²SCAN+rVV10": 19.7, "r²SCAN": 20.3, "PBEsol": 20.5, "LDA": 19.3, "HSE06": 19.5}, {"member": "n = 2 (Hf13Zr13La4Ge2O62)", "r²SCAN+rVV10": 20.1, "r²SCAN": 20.7, "PBEsol": 21.2, "LDA": 20.0, "HSE06": 20.0}], "agreement": {"margin": 0.2, "all methods": {"on_each_member's_sign": {"agree": 3, "disagree": 0}, "on_each_pair's_order": {"agree": 3, "disagree": 0}}, "r²SCAN against r²SCAN+rVV10": {"on_each_member's_sign": {"agree": 3, "disagree": 0}, "on_each_pair's_order": {"agree": 3, "disagree": 0}, "mean_difference": 0.5, "mean_absolute_difference_as_percent_of_the_mean_size": 2.6, "mean_absolute_difference_in_changes_between_members_as_percent_of_their_mean_size": 18.8}, "PBEsol against r²SCAN+rVV10": {"on_each_member's_sign": {"agree": 3, "disagree": 0}, "on_each_pair's_order": {"agree": 3, "disagree": 0}, "mean_difference": 0.933, "mean_absolute_difference_as_percent_of_the_mean_size": 4.8, "mean_absolute_difference_in_changes_between_members_as_percent_of_their_mean_size": 18.7}, "LDA against r²SCAN+rVV10": {"on_each_member's_sign": {"agree": 3, "disagree": 0}, "on_each_pair's_order": {"agree": 3, "disagree": 0}, "mean_difference": -0.167, "mean_absolute_difference_as_percent_of_the_mean_size": 0.9, "mean_absolute_difference_in_changes_between_members_as_percent_of_their_mean_size": 25.0}, "HSE06 against r²SCAN+rVV10": {"on_each_member's_sign": {"agree": 3, "disagree": 0}, "on_each_pair's_order": {"agree": 3, "disagree": 0}, "mean_difference": -0.233, "mean_absolute_difference_as_percent_of_the_mean_size": 1.2, "mean_absolute_difference_in_changes_between_members_as_percent_of_their_mean_size": 18.7}}}]}